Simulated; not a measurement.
{"formula": "C23H32N4", "space_group": "P1", "property": "effective masses", "method": {"name": "r²SCAN+rVV10 without spin–orbit coupling or phonons, as the bare bands' conductivity masses, averaged over each edge's carriers at 300 K", "program": "The DFT code and BoltzTraP2 26.3.1"}, "notes": ["A carrier's mass is the harmonic mean over directions.", "The distance to the next band is the least at one k-point, among the states within 0.1 eV of the edge.", "A density-of-states mass gives the effective density of states at 300 K, and can lie under the conductivity mass where a band isn't parabolic.", "Values are capped at 50 mₑ. A heavier mass is only rough, and the interpolation's noise can make it far too light.", "Coordinates of k are in the reciprocal axes of the conventional cell.", "The remaining notes are on the crystal's structure and ground state.", "In a crystal of molecules, the gap in r²SCAN+rVV10 was typically 35 to 45% narrower than by G₀W₀ in our tests."], "structure": {"cell": {"a": 7.95, "b": 8.28, "c": 8.417, "alpha": 78.66, "beta": 65.48, "gamma": 79.9}, "sites": [["C", "1a", 0, 0, 0], ["C", "1a", 0.0025, 0.0287, 0.8274], ["C", "1a", 0.0587, 0.1411, 0.5242], ["C", "1a", 0.0829, 0.1435, 0.6776], ["C", "1a", 0.1876, 0.4334, 0.0701], ["C", "1a", 0.2513, 0.5719, 0.4193], ["C", "1a", 0.2941, 0.668, 0.8334], ["C", "1a", 0.3934, 0.8734, 0.1702], ["C", "1a", 0.44, 0.5763, 0.2767], ["C", "1a", 0.4732, 0.853, 0.5692], ["C", "1a", 0.4749, 0.4301, 0.7892], ["C", "1a", 0.5337, 0.2523, 0.8276], ["C", "1a", 0.5585, 0.5481, 0.652], ["C", "1a", 0.5736, 0.452, 0.2143], ["C", "1a", 0.5797, 0.2723, 0.2824], ["C", "1a", 0.6806, 0.6958, 0.0437], ["C", "1a", 0.7396, 0.537, 0.5005], ["C", "1a", 0.8204, 0.815, 0.9886], ["C", "1a", 0.8534, 0.4398, 0.9398], ["C", "1a", 0.8751, 0.9082, 0.6607], ["C", "1a", 0.8873, 0.872, 0.0966], ["C", "1a", 0.8922, 0.9104, 0.8196], ["C", "1a", 0.9558, 0.0228, 0.5151], ["H", "1a", 0.07, 0.0655, 0.0501], ["H", "1a", 0.0584, 0.5146, 0.1164], ["H", "1a", 0.1213, 0.2293, 0.4083], ["H", "1a", 0.1646, 0.2337, 0.6822], ["H", "1a", 0.1566, 0.3147, 0.0577], ["H", "1a", 0.1443, 0.6312, 0.3702], ["H", "1a", 0.1806, 0.7599, 0.8922], ["H", "1a", 0.2572, 0.4155, 0.1611], ["H", "1a", 0.2205, 0.4452, 0.4763], ["H", "1a", 0.2346, 0.6394, 0.5255], ["H", "1a", 0.2725, 0.8936, 0.2912], ["H", "1a", 0.3398, 0.9278, 0.5966], ["H", "1a", 0.3456, 0.8619, 0.0673], ["H", "1a", 0.4332, 0.1737, 0.8337], ["H", "1a", 0.471, 0.9813, 0.1266], ["H", "1a", 0.4427, 0.239, 0.3758], ["H", "1a", 0.5333, 0.8306, 0.4321], ["H", "1a", 0.5488, 0.2248, 0.9537], ["H", "1a", 0.566, 0.9172, 0.5952], ["H", "1a", 0.631, 0.1933, 0.1783], ["H", "1a", 0.6349, 0.7002, 0.933], ["H", "1a", 0.6677, 0.2161, 0.7262], ["H", "1a", 0.6753, 0.2388, 0.3505], ["H", "1a", 0.7253, 0.5699, 0.3742], ["H", "1a", 0.8077, 0.411, 0.5068], ["H", "1a", 0.7804, 0.4455, 0.8521], ["H", "1a", 0.7985, 0.816, 0.6525], ["H", "1a", 0.8315, 0.6191, 0.504], ["H", "1a", 0.893, 0.3104, 0.9785], ["H", "1a", 0.8554, 0.8252, 0.2344], ["H", "1a", 0.9412, 0.0214, 0.3926], ["H", "1a", 0.9784, 0.5031, 0.8642], ["N", "1a", 0.311, 0.5086, 0.8994], ["N", "1a", 0.4422, 0.6943, 0.6828], ["N", "1a", 0.5136, 0.7296, 0.2012], ["N", "1a", 0.7393, 0.521, 0.0932]], "relaxed_in": "r²SCAN+rVV10", "starting_structure": "a measured one from the Crystallography Open Database"}, "values": {"electron_mass_mₑ": 17, "electron_masses_by_direction_mₑ": {"at 11° from c": 8.7, "at 12° from the normal to the bc plane": 28, "at 11° from the normal to the ac plane": 42}, "electron_density_of_states_mass_mₑ": 9.2, "effective_density_of_conduction_states_at_300_K_per_cm3": 7e+20, "conduction_bottom_at": "zone-boundary point k = (0.5, 0, 0.5)", "distance_to_the_next_conduction_band_eV": 0.34, "hole_mass_mₑ": 12, "hole_masses_by_direction_mₑ": {"at 18° from [1−10]": 5.6, "at 15° from [110]": 15, "at 5° from the normal to the ab plane": "over 50"}, "hole_density_of_states_mass_mₑ": 9.7, "effective_density_of_valence_states_at_300_K_per_cm3": 7.5e+20, "valence_top_at": "zone-boundary point k = (0.5, 0.5, 0.5)", "distance_to_the_next_valence_band_eV": 0.07}, "ground_state": {"method": "r²SCAN+rVV10", "program": "dft", "energy_above_hull_meV_per_atom": 154, "magnetic_order": "none"}, "notes_on_the_results": {"notes": ["Holes, whose edge lies at the zone-boundary point k = (0.5, 0.5, 0.5): 5.58 mₑ at 18° from [1−10], 15.4 at 15° from [110] and 89 at 5° from the normal to the ab plane, with a harmonic mean of 11.8. Their density-of-states mass, with all bands and valleys, is 9.66 mₑ. At the edge's own wavevector, the next band lies 0.24 eV lower. Among the states within 0.1 eV of the edge, that vertical distance falls to about 0.07 eV.", "The remaining notes are on the crystal's structure and ground state.", "Its volume ends 5% smaller than in the measured structure from which it began. The calculation leaves out thermal and zero-point expansion."], "on_the_method": {"known_error": "We have no test on crystals of molecules or on bands as narrow as its electrons' and holes', whose masses depend strongly on the functional, and whose real carriers often hop as small polarons."}}, "run_times": {"this_property": ["r²SCAN+rVV10 single point with band energies, 4 runs (59 atoms, 3×3×3 k-mesh): from 31 s (bands at 61 k-points) to 99 s (bands at 320 k-points) on 16 vCPUs (AMD EPYC), summing to 4.1 min.", "BoltzTraP2, band interpolation and Boltzmann transport (59 atoms, 4 bands, 314 irreducible k-points): 4 s on 4 vCPUs (AMD EPYC).", "Together these used 65 vCPU-minutes."]}}